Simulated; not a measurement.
{"formula": "Bi2O3", "space_group": "P-42_1c", "property": "core-level shift in X-ray photoemission", "of": {"line": "Bi 4f", "reference": "bismuth, in space group 166"}, "method": {"name": "r²SCAN without spin–orbit coupling, with a core electron taken out of one atom in a supercell of 40 atoms, and the valence electrons relaxed (ΔSCF). Our own script subtracts the reference crystal's result", "program": "VASP 6.6.1, with our DFT code and pydefect 0.10.1 for a charged supercell's images", "known_error": "In our tests on 16 lines of oxides with a gap, 11 shifts were 0.4 to 1.5 eV above the measured ones, by 1.1 on average, and the others, which were Ti's and those of the narrow-gap Bi₂O₂Se, were up to 0.8 below them."}, "notes": ["The hole leaves the supercell charged. The screening part includes a correction of +0.41 eV for its periodic images, with the electrons' permittivity of 5.7 to 5.8 that our DFT code gives in r²SCAN.", "Counted from the valence band's top, as the known error's measurements of such crystals are too, a shift tells as much of that top as of the atom's charge. Counted from the Fermi level, as most spectra are, the line would lie higher by up to that top's real distance from the conduction band. The top is r²SCAN's, whose error differs between kinds of state, so a small shift between two crystals with unlike tops may be the functional's.", "A positive shift is a higher binding energy than the reference's. The initial-state part is from the level's depth in the ground state, and the screening part is positive where the hole is screened less well than in the reference. Satellites, vibrations and surfaces are left out.", "The level's depth is from the crystal's own cell, and the screening part from two runs of the supercell with the same settings, with the hole and without. There the hole's atom is a species of its own, and the others may have softer PAW files.", "The reference was calculated at its measured structure.", "The remaining notes are on the crystal's structure and ground state.", "A real form can lie above another if it is made at high pressure or temperature. DFT can also misrank two forms, as r²SCAN puts rutile above anatase, and hcp Co above bcc.", "With spin–orbit coupling a gap in r²SCAN is usually too narrow, so it needn't be nearer the real one than the gap without."], "caution": "Some of these results are doubtful; see the notes after them.", "structure": {"cell": {"a": 7.851, "c": 5.637}, "sites": [["Bi", "8e", 0.0271, 0.2586, 0.243], ["O", "4d", 0, 0.5, 0.4018], ["O", "8e", 0.1794, 0.2111, 0.5467]], "relaxed_in": "r²SCAN", "starting_structure": "a measured one from the Crystallography Open Database"}, "values": {"binding_energy_from_the_valence_band_top_eV": 156.97, "binding_energy_shift_eV": -0.03, "initial_state_part_eV": -1.2, "screening_part_eV": 1.18, "counted_from": "the valence band's top", "reference_counted_from": "the Fermi level"}, "ground_state": {"method": "r²SCAN", "program": "our DFT code", "energy_above_hull_meV_per_atom": 8, "magnetic_order": "none"}, "notes_on_the_results": {"notes": ["In the supercell of the reference, bismuth, the hole raises the Fermi level by 0.3 eV, so these energies may all be too low by up to that much.", "The remaining notes are on the crystal's structure and ground state.", "The crystal lies 8 meV per atom above another structure of this formula, a measured one (COD 1526458) in space group P2_1/c.", "Without spin–orbit coupling, a wide gap in r²SCAN of an oxide of Bi is typically within about 10% of the measured edge of absorption."]}, "run_times": {"this_property": ["Our DFT code, r²SCAN DFPT permittivity and Born charges with their ground state (20 atoms, 54 k-points, 54-point k-mesh for the density and further k-points of its own for the field's response): 15 s on 16 vCPUs (AMD EPYC).", "pydefect, image-charge correction: 2 s on 4 vCPUs (AMD EPYC).", "Its runs, timed or not, include those on its reference."]}}